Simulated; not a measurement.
{"formula": "NaPbCrF6", "space_group": "P-31c", "property": "Bader charges", "method": {"name": "r²SCAN+U (U = 1 eV on Cr), with Bader's analysis of the density", "program": "our DFT code", "known_error": "In our tests on over 100 crystals, our DFT code's and VASP's mean charges of an element differed by 0.01 e in the median, and by about 0.3 e at most, in perchlorates, where our DFT code's match a calculation with all the electrons."}, "notes": ["A Bader charge is not an oxidation state: in a salt it's usually smaller, and in an alloy it also counts how the atoms share the space.", "Our own script averages the atoms' charges, and gives any maximum of the density on a bond between two like atoms of a non-metal or metalloid to those atoms.", "The values leave out spin–orbit coupling.", "The remaining notes are on the crystal's structure and ground state.", "In our tests on five chlorides and bromides, the gap in r²SCAN with a U was up to 1.5 eV too narrow. We have tested no fluoride, whose gap may be several eV too narrow.", "With spin–orbit coupling a gap in r²SCAN+U is usually too narrow, so it needn't be nearer the real one than the gap without.", "r²SCAN+U can choose the wrong magnetic order, or give one to a crystal that really has none."], "caution": "The crystal's structure or ground state is in some doubt; see the notes after the results.", "structure": {"cell": {"a": 5.546, "c": 10.08}, "sites": [["Na", "2c", "1/3", "2/3", 0.25], ["Pb", "2b", 0, 0, 0], ["Cr", "2d", "2/3", "1/3", 0.25], ["F", "12i", 0.0457, 0.3842, 0.6422]], "relaxed_in": "r²SCAN+U (U = 1 eV on Cr)", "starting_structure": "a calculated one from the Alexandria database"}, "values": {"mean_charges_e": {"Na": 0.9, "Pb": 1.67, "Cr": 2.05, "F": -0.77}, "mean_basin_volumes_Å3": {"Na": 7.9, "Pb": 22.6, "Cr": 7.5, "F": 15.9}}, "ground_state": {"method": "r²SCAN+U", "program": "our DFT code", "energy_above_hull_meV_per_atom": 13, "magnetic_order": "ferromagnetic", "kind_of_order_is_decided_in_this_method": false}, "notes_on_the_results": {"notes": ["The remaining notes are on the crystal's structure and ground state.", "The magnetic order is undecided, since the lowest states are too close to rank with confidence.", "The gap depends on the order: in r²SCAN+U and on the same k-points, another state, with opposed spins and no net moment, has a gap that is 0.29 eV wider."]}, "run_times": {"this_property": ["Our DFT code, r²SCAN+U single point with Bader charges (18 atoms, 196 k-points, spin-polarised): 24 s on 16 vCPUs (Intel Xeon)."]}}